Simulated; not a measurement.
{"material": "amorphous MgO on 3C-SiC", "family": "amorphous insulators on silicon, germanium and other cubic channels", "design": {"channel": "3C-SiC", "host": "Mg", "guest": null, "share": 0.4, "nitrogen": 0}, "what": "one periodic stack of amorphous MgO and 3C-SiC(001), with two interfaces", "formula": "Mg52C60O72Si70", "method": "A stack is periodic, with two abrupt interfaces on 3C-SiC(001), and has no native oxide, interlayer, hydrogen or fixed charge. Both of the channel's faces end in Si. The insulator has just enough extra anions to take the electrons of the faces' cut bonds. The insulator was melted and quenched between the faces by the learned potential PET-MAD, with every mass set to 25 u, under restraints that keep the channel whole, its back bonds free of anions, the anions apart and the film unpolarised. Then r²SCAN relaxed it for up to about eight steps at one k-point, with the channel's inner planes held, and lined up the two sides by the potentials at their atoms. The insulator's edges are medians over 6 cells of the glass alone, which PET-MAD quenched and r²SCAN relaxed. They are from PBE0 with 1/ε∞ of exact exchange, in one snapshot of PET-MAD's zero-point and 300 K vibrations. The channel's edges are HSE06's at r²SCAN's lattice, with the valence edge raised as spin–orbit coupling raises r²SCAN's. The code is our DFT code, but for the channel's lattice and spin–orbit shift and the glass's ε∞, which are VASP's.", "check_against_measurements": {"summary": "This method failed its check, against internal photoemission from one group on 12 channels and photoemission from seven groups on silicon. Between channels, a change in the insulator's conduction edge over the channel's valence edge was 0.68 eV off (root mean square), where 0.5 was allowed and predicting no change gives 0.70. A change of insulator was 0.69 eV off for electrons, against 0.64, and 0.87 for holes, against 0.92. Without silica, both were about twice as far off as predicting no change. Against internal photoemission, the conduction edges of insulators other than silica lay 0.5 eV too low on silicon, on average, and 0.5 eV too high on germanium. Barriers for holes were 0.7 eV too high on average, and Al₂O₃'s and HfO₂'s on silicon 0.9 to 2.3 eV too high. Nine of the alloy channels weren't compared, SiGe among them. The channel's gap, which the barrier for electrons subtracts, is unchecked, as are the density, the permittivity and the bonds.", "properties": {}}, "caveats": ["The potential feels no long-range field, and it sets where the ions near the interface end up, and so the interface's dipole. Melting eight pairs again in r²SCAN moved their mean barriers by up to 0.7 eV, and the standard errors leave that out.", "A stack has a gap if r²SCAN gives it over 0.3 eV at its one k-point. The others are averaged in, and the mean is unsound if they are the majority.", "By our own rule, a cell is partly crystallised if its cations' strongest Bragg peak is over half a perfect crystal's. Glassy ones have 0.15 to 0.4 of it, and some lie between.", "The hybrid's gaps of these glasses can miss those of real films by about 2 eV either way. Silica's is 9.9 eV against a measured 8.9 (Afanas'ev and Stesmans, 2000)."], "this_stack": {"electron_barrier_ev": 2.736, "hole_barrier_ev": 0.704, "r2scan_gap_at_one_k_point_ev": 1.28}, "mean_of_all_stacks": {"electron_barrier_ev": 2.566, "hole_barrier_ev": 0.873, "percent_with_a_gap": 100.0}, "partly_crystallised": false, "strongest_bragg_peak_of_the_cations": 0.27, "mean_atom_of_the_channel_faces": {"bonds_to_insulator_anions": 2.05, "bonds_to_insulator_cations": 0.05, "bonds_along_the_face": 0.0, "share_with_under_four_bonds": 0.0}, "largest_force_left_ev_angstrom": 0.112, "quench_ps": 14.7, "structure_from_learned_potential": {"lattice_angstrom": [[8.708, 4.354, 0.0], [-4.354, 8.708, 0.0], [0.0, 0.0, 30.446]], "sites_fractional": [["Si", 0.9742, 0.9967, 0.4303], ["Si", 0.3293, 0.1113, 0.4355], ["Si", 0.1679, 0.3943, 0.4383], ["Si", 0.522, 0.5036, 0.4292], ["Si", 0.4205, 0.8083, 0.4331], ["Si", 0.697, 0.9009, 0.4223], ["Si", 0.6141, 0.2073, 0.4224], ["Si", 0.8865, 0.2967, 0.4217], ["Si", 0.7952, 0.5985, 0.4205], ["Si", 0.0716, 0.7003, 0.439], ["C", 0.2482, 0.2526, 0.3997], ["C", 0.3543, 0.9545, 0.3977], ["C", 0.4519, 0.6523, 0.3964], ["C", 0.5531, 0.3564, 0.391], ["C", 0.6506, 0.0524, 0.3895], ["C", 0.7479, 0.7512, 0.3891], ["C", 0.8477, 0.4486, 0.3885], ["C", 0.9467, 0.1456, 0.3917], ["C", 0.0466, 0.849, 0.3976], ["C", 0.1449, 0.5523, 0.4008], ["Si", 0.1026, 0.1984, 0.3589], ["Si", 0.2002, 0.9005, 0.3606], ["Si", 0.2974, 0.6005, 0.3611], ["Si", 0.3966, 0.303, 0.3587], ["Si", 0.4974, 0.0011, 0.3567], ["Si", 0.5962, 0.6995, 0.356], ["Si", 0.6986, 0.4006, 0.3542], ["Si", 0.8006, 0.0991, 0.3548], ["Si", 0.9028, 0.8006, 0.3566], ["Si", 0.0035, 0.5017, 0.3575], ["C", 0.15, 0.05, 0.3218], ["C", 0.45, 0.15, 0.3218], ["C", 0.35, 0.45, 0.3218], ["C", 0.65, 0.55, 0.3218], ["C", 0.55, 0.85, 0.3218], ["C", 0.85, 0.95, 0.3218], ["C", 0.75, 0.25, 0.3218], ["C", 0.05, 0.35, 0.3218], ["C", 0.95, 0.65, 0.3218], ["C", 0.25, 0.75, 0.3218], ["Si", 0.0, 0.0, 0.286], ["Si", 0.3, 0.1, 0.286], ["Si", 0.2, 0.4, 0.286], ["Si", 0.5, 0.5, 0.286], ["Si", 0.4, 0.8, 0.286], ["Si", 0.7, 0.9, 0.286], ["Si", 0.6, 0.2, 0.286], ["Si", 0.9, 0.3, 0.286], ["Si", 0.8, 0.6, 0.286], ["Si", 0.1, 0.7, 0.286], ["C", 0.25, 0.25, 0.2503], ["C", 0.35, 0.95, 0.2503], ["C", 0.45, 0.65, 0.2503], ["C", 0.55, 0.35, 0.2503], ["C", 0.65, 0.05, 0.2503], ["C", 0.75, 0.75, 0.2503], ["C", 0.85, 0.45, 0.2503], ["C", 0.95, 0.15, 0.2503], ["C", 0.05, 0.85, 0.2503], ["C", 0.15, 0.55, 0.2503], ["Si", 0.1, 0.2, 0.2145], ["Si", 0.2, 0.9, 0.2145], ["Si", 0.3, 0.6, 0.2145], ["Si", 0.4, 0.3, 0.2145], ["Si", 0.5, 1.0, 0.2145], ["Si", 0.6, 0.7, 0.2145], ["Si", 0.7, 0.4, 0.2145], ["Si", 0.8, 0.1, 0.2145], ["Si", 0.9, 0.8, 0.2145], ["Si", 1.0, 0.5, 0.2145], ["C", 0.15, 0.05, 0.1788], ["C", 0.45, 0.15, 0.1788], ["C", 0.35, 0.45, 0.1788], ["C", 0.65, 0.55, 0.1788], ["C", 0.55, 0.85, 0.1788], ["C", 0.85, 0.95, 0.1788], ["C", 0.75, 0.25, 0.1788], ["C", 0.05, 0.35, 0.1788], ["C", 0.95, 0.65, 0.1788], ["C", 0.25, 0.75, 0.1788], ["Si", 0.0, 0.0, 0.143], ["Si", 0.3, 0.1, 0.143], ["Si", 0.2, 0.4, 0.143], ["Si", 0.5, 0.5, 0.143], ["Si", 0.4, 0.8, 0.143], ["Si", 0.7, 0.9, 0.143], ["Si", 0.6, 0.2, 0.143], ["Si", 0.9, 0.3, 0.143], ["Si", 0.8, 0.6, 0.143], ["Si", 0.1, 0.7, 0.143], ["C", 0.25, 0.25, 0.1073], ["C", 0.35, 0.95, 0.1073], ["C", 0.45, 0.65, 0.1073], ["C", 0.55, 0.35, 0.1073], ["C", 0.65, 0.05, 0.1073], ["C", 0.75, 0.75, 0.1073], ["C", 0.85, 0.45, 0.1073], ["C", 0.95, 0.15, 0.1073], ["C", 0.05, 0.85, 0.1073], ["C", 0.15, 0.55, 0.1073], ["Si", 0.1015, 0.202, 0.0724], ["Si", 0.1994, 0.8962, 0.0737], ["Si", 0.2988, 0.5952, 0.0685], ["Si", 0.4007, 0.3032, 0.0705], ["Si", 0.5001, 0.9979, 0.0749], ["Si", 0.5995, 0.6963, 0.0709], ["Si", 0.7015, 0.4041, 0.0697], ["Si", 0.8006, 0.1025, 0.0746], ["Si", 0.8997, 0.798, 0.0728], ["Si", 0.0011, 0.5002, 0.0688], ["C", 0.1515, 0.0459, 0.0394], ["C", 0.4534, 0.1432, 0.0394], ["C", 0.3542, 0.447, 0.028], ["C", 0.6509, 0.5528, 0.0293], ["C", 0.5451, 0.8521, 0.0381], ["C", 0.8478, 0.9541, 0.0403], ["C", 0.7566, 0.247, 0.037], ["C", 0.0571, 0.3464, 0.032], ["C", 0.9471, 0.6549, 0.0329], ["C", 0.2424, 0.7516, 0.0351], ["Si", 0.9985, 0.0014, 0.0074], ["Si", 0.3057, 0.085, 0.007], ["Si", 0.2146, 0.3671, 0.9914], ["Si", 0.5084, 0.5007, 0.9869], ["Si", 0.3946, 0.8033, 0.0036], ["Si", 0.6951, 0.9128, 0.0076], ["Si", 0.6035, 0.1909, 0.0066], ["Si", 0.9087, 0.2786, 0.0002], ["Si", 0.7932, 0.6307, 0.9948], ["Si", 0.0902, 0.7214, 0.9968], ["O", 0.9425, 0.8432, 0.6454], ["O", 0.0287, 0.3436, 0.5734], ["O", 0.2233, 0.4216, 0.487], ["Mg", 0.8311, 0.3806, 0.5948], ["Mg", 0.4486, 0.8535, 0.8381], ["Mg", 0.9609, 0.2053, 0.9071], ["O", 0.6307, 0.7365, 0.6246], ["O", 0.75, 0.2556, 0.4506], ["O", 0.1013, 0.6556, 0.95], ["O", 0.6345, 0.3168, 0.7136], ["Mg", 0.8399, 0.3138, 0.679], ["O", 0.7587, 0.5022, 0.8015], ["O", 0.8819, 0.3521, 0.9545], ["Mg", 0.0074, 0.5016, 0.9216], ["O", 0.4654, 0.0263, 0.8765], ["Mg", 0.9581, 0.9339, 0.7729], ["O", 0.4086, 0.3774, 0.8509], ["O", 0.918, 0.6358, 0.4533], ["O", 0.5192, 0.326, 0.5521], ["O", 0.1453, 0.1008, 0.8944], ["O", 0.7477, 0.009, 0.7049], ["O", 0.9723, 0.659, 0.7288], ["O", 0.668, 0.5579, 0.4514], ["Mg", 0.6446, 0.9776, 0.7624], ["O", 0.9476, 0.6607, 0.8681], ["O", 0.0998, 0.0047, 0.7278], ["O", 0.5711, 0.8603, 0.4553], ["Mg", 0.639, 0.5685, 0.6632], ["Mg", 0.9475, 0.0128, 0.68], ["Mg", 0.7911, 0.0844, 0.8389], ["Mg", 0.1182, 0.5081, 0.5918], ["Mg", 0.1384, 0.7273, 0.7589], ["O", 0.4854, 0.1694, 0.4531], ["Mg", 0.9263, 0.3207, 0.5189], ["O", 0.1341, 0.551, 0.7975], ["Mg", 0.787, 0.6625, 0.7543], ["O", 0.3308, 0.7822, 0.4755], ["O", 0.2984, 0.8088, 0.6216], ["Mg", 0.2224, 0.302, 0.8806], ["Mg", 0.4478, 0.4003, 0.7158], ["O", 0.825, 0.9472, 0.4518], ["Mg", 0.3162, 0.9443, 0.7219], ["O", 0.4459, 0.5126, 0.7695], ["O", 0.7538, 0.199, 0.8929], ["Mg", 0.9121, 0.9972, 0.5275], ["Mg", 0.0711, 0.4776, 0.7303], ["Mg", 0.442, 0.6471, 0.9036], ["Mg", 0.5557, 0.5065, 0.8228], ["Mg", 0.9532, 0.49, 0.8271], ["O", 0.2897, 0.74, 0.7187], ["Mg", 0.6271, 0.8616, 0.6754], ["O", 0.8234, 0.4991, 0.6497], ["O", 0.2881, 0.2119, 0.6202], ["O", 0.8302, 0.5889, 0.9453], ["Mg", 0.6145, 0.4932, 0.5229], ["O", 0.2354, 0.3401, 0.7286], ["O", 0.4342, 0.6761, 0.9729], ["Mg", 0.643, 0.0358, 0.9088], ["O", 0.1277, 0.5119, 0.661], ["O", 0.7093, 0.2394, 0.6276], ["O", 0.0254, 0.3679, 0.8727], ["Mg", 0.3352, 0.5969, 0.5124], ["O", 0.5211, 0.6702, 0.5348], ["O", 0.0042, 0.1934, 0.6559], ["Mg", 0.7613, 0.7494, 0.8454], ["O", 0.5654, 0.3171, 0.9758], ["O", 0.3076, 0.5429, 0.5761], ["O", 0.5506, 0.509, 0.934], ["Mg", 0.9181, 0.6598, 0.5242], ["Mg", 0.2887, 0.64, 0.663], ["Mg", 0.0899, 0.1666, 0.595], ["O", 0.0086, 0.3398, 0.4555], ["O", 0.7846, 0.9117, 0.8858], ["Mg", 0.6423, 0.1641, 0.5699], ["O", 0.7825, 0.8433, 0.7888], ["Mg", 0.4556, 0.1797, 0.8299], ["O", 0.2832, 0.1034, 0.4861], ["O", 0.0438, 0.0286, 0.4756], ["O", 0.8217, 0.1665, 0.5406], ["Mg", 0.2929, 0.9691, 0.9082], ["O", 0.3478, 0.9479, 0.9754], ["O", 0.3024, 0.7815, 0.8806], ["O", 0.4584, 0.8947, 0.7747], ["O", 0.2683, 0.2107, 0.9761], ["O", 0.6336, 0.6974, 0.715], ["O", 0.0325, 0.8736, 0.9755], ["Mg", 0.7467, 0.3116, 0.7677], ["Mg", 0.3849, 0.2844, 0.5059], ["Mg", 0.901, 0.7779, 0.9207], ["O", 0.7439, 0.7896, 0.9763], ["Mg", 0.1746, 0.3009, 0.6671], ["O", 0.0966, 0.9861, 0.5629], ["Mg", 0.6182, 0.149, 0.6773], ["O", 0.5267, 0.9944, 0.57], ["O", 0.804, 0.8285, 0.5383], ["Mg", 0.2873, 0.4057, 0.7938], ["Mg", 0.4048, 0.3797, 0.603], ["O", 0.4687, 0.005, 0.6788], ["O", 0.4604, 0.4574, 0.4752], ["Mg", 0.6037, 0.8527, 0.5302], ["O", 0.5642, 0.6893, 0.8524], ["Mg", 0.1031, 0.8314, 0.603], ["Mg", 0.1301, 0.0497, 0.8321], ["Mg", 0.1924, 0.929, 0.5064], ["Mg", 0.6979, 0.3706, 0.9245], ["O", 0.9988, 0.6653, 0.5848], ["Mg", 0.4629, 0.7017, 0.7485], ["O", 0.6468, 0.0486, 0.977], ["O", 0.189, 0.4144, 0.9419], ["Mg", 0.3859, 0.0093, 0.6172], ["O", 0.9559, 0.1295, 0.9766], ["O", 0.81, 0.4826, 0.5357], ["O", 0.0978, 0.7354, 0.4908], ["O", 0.4451, 0.5002, 0.658], ["O", 0.9566, 0.1079, 0.8056], ["O", 0.935, 0.3311, 0.7397], ["Mg", 0.0885, 0.1956, 0.7575], ["Mg", 0.137, 0.7101, 0.8489], ["Mg", 0.4504, 0.6993, 0.5933], ["Mg", 0.963, 0.6417, 0.6629], ["Mg", 0.8146, 0.7691, 0.5994], ["O", 0.2489, 0.1983, 0.8095], ["O", 0.1156, 0.8584, 0.8076], ["O", 0.6425, 0.1522, 0.7997]]}, "structure_after_r2scan": {"lattice_angstrom": [[8.708, 4.354, 0.0], [-4.354, 8.708, 0.0], [0.0, 0.0, 30.446]], "sites_fractional": [["Si", 0.9754, 0.9966, 0.4304], ["Si", 0.3283, 0.1096, 0.4353], ["Si", 0.1682, 0.3938, 0.438], ["Si", 0.5213, 0.502, 0.4291], ["Si", 0.4202, 0.8065, 0.4327], ["Si", 0.6971, 0.9, 0.4225], ["Si", 0.6133, 0.2062, 0.4223], ["Si", 0.8867, 0.2967, 0.4215], ["Si", 0.7954, 0.5982, 0.4205], ["Si", 0.0725, 0.7003, 0.439], ["C", 0.248, 0.2518, 0.3994], ["C", 0.3541, 0.9535, 0.3973], ["C", 0.4521, 0.651, 0.3959], ["C", 0.5532, 0.3553, 0.3906], ["C", 0.6507, 0.0515, 0.3894], ["C", 0.748, 0.7508, 0.3889], ["C", 0.8475, 0.4486, 0.3883], ["C", 0.9468, 0.1455, 0.3916], ["C", 0.047, 0.8489, 0.3972], ["C", 0.145, 0.5519, 0.4005], ["Si", 0.1024, 0.1984, 0.3591], ["Si", 0.2002, 0.9002, 0.3608], ["Si", 0.2972, 0.6001, 0.3613], ["Si", 0.3965, 0.3025, 0.359], ["Si", 0.4973, 0.001, 0.3571], ["Si", 0.5964, 0.6992, 0.3563], ["Si", 0.6985, 0.4006, 0.3544], ["Si", 0.8006, 0.0988, 0.3552], ["Si", 0.9029, 0.8006, 0.357], ["Si", 0.0034, 0.5016, 0.3578], ["C", 0.15, 0.05, 0.3218], ["C", 0.45, 0.15, 0.3218], ["C", 0.35, 0.45, 0.3218], ["C", 0.65, 0.55, 0.3218], ["C", 0.55, 0.85, 0.3218], ["C", 0.85, 0.95, 0.3218], ["C", 0.75, 0.25, 0.3218], ["C", 0.05, 0.35, 0.3218], ["C", 0.95, 0.65, 0.3218], ["C", 0.25, 0.75, 0.3218], ["Si", 0.0, 0.0, 0.286], ["Si", 0.3, 0.1, 0.286], ["Si", 0.2, 0.4, 0.286], ["Si", 0.5, 0.5, 0.286], ["Si", 0.4, 0.8, 0.286], ["Si", 0.7, 0.9, 0.286], ["Si", 0.6, 0.2, 0.286], ["Si", 0.9, 0.3, 0.286], ["Si", 0.8, 0.6, 0.286], ["Si", 0.1, 0.7, 0.286], ["C", 0.25, 0.25, 0.2503], ["C", 0.35, 0.95, 0.2503], ["C", 0.45, 0.65, 0.2503], ["C", 0.55, 0.35, 0.2503], ["C", 0.65, 0.05, 0.2503], ["C", 0.75, 0.75, 0.2503], ["C", 0.85, 0.45, 0.2503], ["C", 0.95, 0.15, 0.2503], ["C", 0.05, 0.85, 0.2503], ["C", 0.15, 0.55, 0.2503], ["Si", 0.1, 0.2, 0.2145], ["Si", 0.2, 0.9, 0.2145], ["Si", 0.3, 0.6, 0.2145], ["Si", 0.4, 0.3, 0.2145], ["Si", 0.5, 1.0, 0.2145], ["Si", 0.6, 0.7, 0.2145], ["Si", 0.7, 0.4, 0.2145], ["Si", 0.8, 0.1, 0.2145], ["Si", 0.9, 0.8, 0.2145], ["Si", 1.0, 0.5, 0.2145], ["C", 0.15, 0.05, 0.1788], ["C", 0.45, 0.15, 0.1788], ["C", 0.35, 0.45, 0.1788], ["C", 0.65, 0.55, 0.1788], ["C", 0.55, 0.85, 0.1788], ["C", 0.85, 0.95, 0.1788], ["C", 0.75, 0.25, 0.1788], ["C", 0.05, 0.35, 0.1788], ["C", 0.95, 0.65, 0.1788], ["C", 0.25, 0.75, 0.1788], ["Si", 0.0, 0.0, 0.143], ["Si", 0.3, 0.1, 0.143], ["Si", 0.2, 0.4, 0.143], ["Si", 0.5, 0.5, 0.143], ["Si", 0.4, 0.8, 0.143], ["Si", 0.7, 0.9, 0.143], ["Si", 0.6, 0.2, 0.143], ["Si", 0.9, 0.3, 0.143], ["Si", 0.8, 0.6, 0.143], ["Si", 0.1, 0.7, 0.143], ["C", 0.25, 0.25, 0.1073], ["C", 0.35, 0.95, 0.1073], ["C", 0.45, 0.65, 0.1073], ["C", 0.55, 0.35, 0.1073], ["C", 0.65, 0.05, 0.1073], ["C", 0.75, 0.75, 0.1073], ["C", 0.85, 0.45, 0.1073], ["C", 0.95, 0.15, 0.1073], ["C", 0.05, 0.85, 0.1073], ["C", 0.15, 0.55, 0.1073], ["Si", 0.1014, 0.2019, 0.0718], ["Si", 0.1994, 0.8961, 0.0736], ["Si", 0.2995, 0.5947, 0.0682], ["Si", 0.4007, 0.3026, 0.0699], ["Si", 0.5002, 0.9976, 0.0746], ["Si", 0.6001, 0.6958, 0.0705], ["Si", 0.7017, 0.4032, 0.0693], ["Si", 0.8009, 0.1023, 0.0741], ["Si", 0.8999, 0.7982, 0.0725], ["Si", 0.0013, 0.4999, 0.0686], ["C", 0.1512, 0.0449, 0.0394], ["C", 0.4532, 0.1422, 0.0394], ["C", 0.355, 0.4467, 0.028], ["C", 0.6528, 0.5519, 0.0296], ["C", 0.5456, 0.8518, 0.0383], ["C", 0.8481, 0.9536, 0.0401], ["C", 0.7557, 0.2463, 0.0366], ["C", 0.0561, 0.3465, 0.0316], ["C", 0.9485, 0.6551, 0.0335], ["C", 0.244, 0.7518, 0.0356], ["Si", 0.999, 0.9998, 0.0068], ["Si", 0.3055, 0.0841, 0.0068], ["Si", 0.2154, 0.3673, 0.991], ["Si", 0.5112, 0.501, 0.9867], ["Si", 0.3957, 0.8022, 0.0036], ["Si", 0.6953, 0.9116, 0.0073], ["Si", 0.6024, 0.1898, 0.0059], ["Si", 0.9076, 0.2785, 0.9993], ["Si", 0.7958, 0.6304, 0.995], ["Si", 0.093, 0.7199, 0.9973], ["O", 0.9461, 0.8353, 0.6458], ["O", 0.0285, 0.3371, 0.5731], ["O", 0.2234, 0.42, 0.4865], ["Mg", 0.8318, 0.3777, 0.595], ["Mg", 0.4525, 0.8492, 0.8378], ["Mg", 0.963, 0.202, 0.9061], ["O", 0.6331, 0.7305, 0.624], ["O", 0.7498, 0.2548, 0.4499], ["O", 0.1121, 0.6504, 0.9513], ["O", 0.6369, 0.3113, 0.7138], ["Mg", 0.8412, 0.3078, 0.6791], ["O", 0.7632, 0.4984, 0.802], ["O", 0.879, 0.3503, 0.9534], ["Mg", 0.0117, 0.5007, 0.9215], ["O", 0.4689, 0.0215, 0.8766], ["Mg", 0.9659, 0.9274, 0.7732], ["O", 0.4167, 0.3738, 0.8517], ["O", 0.9189, 0.6347, 0.4528], ["O", 0.52, 0.3214, 0.5515], ["O", 0.1481, 0.0952, 0.8948], ["O", 0.7496, 0.0047, 0.704], ["O", 0.9772, 0.6519, 0.73], ["O", 0.6675, 0.5567, 0.4507], ["Mg", 0.6496, 0.9722, 0.762], ["O", 0.9527, 0.6567, 0.8688], ["O", 0.1037, 0.001, 0.7276], ["O", 0.5703, 0.8585, 0.4547], ["Mg", 0.6423, 0.5642, 0.6636], ["Mg", 0.9503, 0.0063, 0.6801], ["Mg", 0.7956, 0.0765, 0.8382], ["Mg", 0.1198, 0.5006, 0.5923], ["Mg", 0.1446, 0.7181, 0.7597], ["O", 0.4838, 0.1684, 0.4524], ["Mg", 0.9257, 0.3149, 0.5189], ["O", 0.14, 0.5442, 0.7984], ["Mg", 0.7911, 0.6585, 0.7545], ["O", 0.3295, 0.7779, 0.4745], ["O", 0.2998, 0.8008, 0.6212], ["Mg", 0.2261, 0.2967, 0.8799], ["Mg", 0.4507, 0.3958, 0.7157], ["O", 0.8263, 0.9456, 0.4512], ["Mg", 0.3185, 0.9382, 0.7221], ["O", 0.4505, 0.5078, 0.7694], ["O", 0.7558, 0.1932, 0.892], ["Mg", 0.9131, 0.9915, 0.5281], ["Mg", 0.0742, 0.4695, 0.7309], ["Mg", 0.4462, 0.6435, 0.9033], ["Mg", 0.5607, 0.503, 0.8226], ["Mg", 0.9576, 0.4863, 0.8273], ["O", 0.2941, 0.7335, 0.719], ["Mg", 0.6298, 0.8566, 0.6749], ["O", 0.8261, 0.4946, 0.6499], ["O", 0.2887, 0.2059, 0.62], ["O", 0.8396, 0.5903, 0.9463], ["Mg", 0.6141, 0.4891, 0.5231], ["O", 0.2392, 0.3335, 0.729], ["O", 0.436, 0.6747, 0.973], ["Mg", 0.6462, 0.0311, 0.9082], ["O", 0.1303, 0.5047, 0.6614], ["O", 0.7081, 0.2368, 0.627], ["O", 0.029, 0.3645, 0.8728], ["Mg", 0.3358, 0.5931, 0.5126], ["O", 0.5206, 0.6663, 0.5347], ["O", 0.0047, 0.1876, 0.6557], ["Mg", 0.7655, 0.7451, 0.8452], ["O", 0.5626, 0.3148, 0.9749], ["O", 0.309, 0.5329, 0.5756], ["O", 0.5589, 0.5108, 0.9345], ["Mg", 0.9195, 0.6544, 0.5241], ["Mg", 0.2902, 0.6339, 0.6638], ["Mg", 0.0911, 0.1612, 0.5954], ["O", 0.0091, 0.3394, 0.455], ["O", 0.7877, 0.9069, 0.8857], ["Mg", 0.6425, 0.1603, 0.5696], ["O", 0.7886, 0.8394, 0.7887], ["Mg", 0.4619, 0.176, 0.8303], ["O", 0.2829, 0.1004, 0.4858], ["O", 0.0454, 0.0276, 0.4757], ["O", 0.8192, 0.1599, 0.5387], ["Mg", 0.2968, 0.9644, 0.9081], ["O", 0.3489, 0.9466, 0.9756], ["O", 0.307, 0.777, 0.8808], ["O", 0.4636, 0.8895, 0.7746], ["O", 0.2677, 0.2103, 0.9764], ["O", 0.6381, 0.6933, 0.715], ["O", 0.0335, 0.8706, 0.9753], ["Mg", 0.7493, 0.3069, 0.7679], ["Mg", 0.3826, 0.2817, 0.5064], ["Mg", 0.9034, 0.776, 0.9207], ["O", 0.7421, 0.7873, 0.9764], ["Mg", 0.176, 0.2928, 0.6678], ["O", 0.0973, 0.9808, 0.5631], ["Mg", 0.6185, 0.1445, 0.677], ["O", 0.5256, 0.9923, 0.5697], ["O", 0.8054, 0.8226, 0.5385], ["Mg", 0.293, 0.4005, 0.794], ["Mg", 0.4073, 0.3721, 0.6034], ["O", 0.4702, 0.9985, 0.6784], ["O", 0.4599, 0.4543, 0.4748], ["Mg", 0.6049, 0.8477, 0.5323], ["O", 0.5685, 0.6856, 0.8522], ["Mg", 0.1048, 0.8244, 0.603], ["Mg", 0.1374, 0.044, 0.8323], ["Mg", 0.1935, 0.9267, 0.5069], ["Mg", 0.6956, 0.3633, 0.9229], ["O", 0.0019, 0.6584, 0.5839], ["Mg", 0.4678, 0.6971, 0.7486], ["O", 0.6466, 0.047, 0.9768], ["O", 0.1926, 0.412, 0.9411], ["Mg", 0.3867, 0.0024, 0.6173], ["O", 0.9562, 0.1286, 0.9763], ["O", 0.8099, 0.4775, 0.5349], ["O", 0.097, 0.7358, 0.4906], ["O", 0.4483, 0.4965, 0.6576], ["O", 0.9635, 0.1003, 0.8063], ["O", 0.9375, 0.3238, 0.7399], ["Mg", 0.0915, 0.19, 0.758], ["Mg", 0.1424, 0.7049, 0.8493], ["Mg", 0.4512, 0.6878, 0.5939], ["Mg", 0.9663, 0.635, 0.6644], ["Mg", 0.8183, 0.761, 0.5997], ["O", 0.255, 0.1943, 0.8107], ["O", 0.124, 0.8522, 0.8076], ["O", 0.647, 0.1457, 0.7995]]}, "definitions": "The barrier for holes is the channel's valence edge less the insulator's, and that for electrons is the insulator's conduction edge less the channel's. By our own rule, the glass's valence edge passes over one filled level for every 20 anions, which in oxides usually puts it 0.2 to 0.7 eV under the highest, and with nitrogen can put it further. Its conduction edge passes over up to as many empty levels that are spread over fewer than ten atoms.", "run_times": ["r²SCAN and HSE06 on the channel's crystal in our DFT code (8 atoms): 9 s on 16 vCPUs (AMD EPYC).", "melt, quench and vibrations of the glass with PET-MAD, 6 runs (132 atoms): 2,167 to 2,276 s each on 4 vCPUs (AMD EPYC).", "r²SCAN relaxation of the glass in our DFT code, 6 runs (132 atoms): 111 to 925 s each on 16 vCPUs (AMD EPYC, Intel Xeon).", "levels of the glass in our DFT code, once with HSE06 and twice with dielectric-dependent PBE0, 6 runs (132 atoms): 323 to 548 s each on 16 vCPUs (AMD EPYC).", "melt and quench of the insulator on the channel with PET-MAD, 10 runs (254 atoms): 900 to 1,434 s each on 16 vCPUs (AMD EPYC, Intel Xeon).", "r²SCAN relaxation of the stack in our DFT code, 10 runs (254 atoms): 75 to 150 s each on 16 vCPUs (AMD EPYC, Intel Xeon)."]}